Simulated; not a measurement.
{"formula": "Ag2HgGeTe2Se2", "space_group": "C2", "property": "electronic permittivity and Born charges", "method": {"name": "HSE06 perturbation theory, with the ions held, on the structure from r²SCAN+rVV10", "program": "dft", "known_error": "In our tests of HSE06 on 19 crystals without moments, the electronic permittivity was typically 2% from the measured one, and at worst 35% too low."}, "notes": ["The structure's stability wasn't tested in HSE06.", "The remaining notes are on the crystal's structure and ground state.", "The ground state's two gaps alone don't show whether spin–orbit coupling has inverted the bands.", "r²SCAN+rVV10 puts Cu's and Ag's filled d levels too high, so such a compound's gap is typically 0.6 to 1.1 eV too narrow, and can close."], "caution": "Some of these results are doubtful; see the notes after them.", "values": {"electronic_permittivity": null, "refractive_index": null, "principal_refractive_indices": null, "birefringence": null, "reflectance_below_the_gap": null, "electronic_polarisability_Å3_per_formula_unit": null, "electronic_permittivity_tensor": null, "born_charges_e": null}, "structure": {"cell": {"a": 13.499, "b": 6.108, "c": 6.079, "beta": 115.28}, "sites": [["Ag", "4c", 0.2451, 0, 0.2891], ["Hg", "2a", 0, 0.4065, 0], ["Ge", "2b", 0, 0.9214, 0.5], ["Te", "4c", 0.1357, 0.1824, 0.8364], ["Se", "4c", 0.1112, 0.7208, 0.3556]], "relaxed_in": "r²SCAN+rVV10", "starting_structure": "a calculated one from the Open Quantum Materials Database"}, "ground_state": {"method": "r²SCAN+rVV10", "program": "dft", "energy_above_hull_meV_per_atom": 32, "magnetic_order": "none"}, "notes_on_the_results": {"notes": ["The numbers that follow are only as calculated, and are too unsure to count as results. The response to a field didn't converge with the k-points of our usual mesh, and no finer one was run.", "Electronic permittivity ε∞, with the ions held: 9.13 along b, and from 8.79 to 9.24 in the plane of a and c, with a mean of 9.05. Well below the gap and above the vibrations, the mean gives a refractive index of 3.009, and the birefringence is 0.076.", "Born charges in e, as means over directions: Ag +1.16, Hg +2.88 (principal values +2.13, +3.07 and +3.43), Ge +2.58 (principal values +2.27, +2.63 and +2.83), Te −1.58 (principal values −2.24, −1.54 and −0.94), Se −2.31 (principal values −3.49, −1.95 and −1.48).", "Where the gap without exact exchange is narrow or closed, as it is here, HSE06's electronic permittivity can be far off.", "Spin–orbit coupling may invert the bands, and these values, which leave it out, could then be far off.", "The remaining notes are on the crystal's structure and ground state.", "The crystal's relaxation moved far from the starting structure."]}, "run_times": {"this_property": ["HSE06 single point (8 atoms, 36 k-points): 24 s on 16 vCPUs (AMD EPYC).", "HSE06 DFPT permittivity and Born charges with their ground state (8 atoms, 36 k-points): 25 min on 16 vCPUs (AMD EPYC).", "Together these used 6.8 vCPU-hours."]}}